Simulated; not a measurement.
{"formula": "Cu2HgSiTe2S2", "space_group": "C2", "property": "point defect", "of": {"defect": "N on Te's site"}, "method": {"name": "DD-RSH-CAM supercell at one k-point, with the atoms held where r²SCAN left them after a search in PBEsol, and corrected for its size", "program": "VASP 6.6.1, with our DFT code for the band gap and the permittivities, and pydefect 0.10.1 for the correction", "known_error": "Four deep acceptors' levels were 0.4 to 1.2 eV deeper than measured."}, "notes": ["Charges from +1 to −1 were calculated, in a supercell of 48 atoms whose images lie 10.8 Å apart. There, at one mean-value k-point, away from Γ, VASP relaxed nine defect structures with PBEsol, and then, with r²SCAN, the best at each charge that the defect held. A relaxation stops, often at its first step in the second functional, once it is predicted to gain under 4 meV more in the first or 8 meV in the second, and that gain is counted. One that runs out of steps may have up to 50 meV left. The size correction (after Kumagai and Oba) uses a static permittivity of 12.1 to 15.4 by axis, from our DFT code's perturbation theory with r²SCAN. That functional gives this crystal a direct gap of only 0.39 eV, so the permittivity is a rough one, from a coarse k-mesh that avoids the points of high symmetry.", "Only the nearest neighbours are listed, so longer bonds may be left out.", "The remaining notes are on the crystal's structure and ground state.", "r²SCAN puts Cu's and Ag's filled d levels too high, so such a compound's gap is typically 0.6 to 1.1 eV too narrow, and can close."], "caution": "Some of these results are doubtful; see the notes after them.", "structure": {"cell": {"a": 12.314, "b": 5.816, "c": 5.8, "beta": 116.01}, "sites": [["Cu", "4c", 0.2499, 0, 0.3033], ["Hg", "2a", 0, 0.5007, 0], ["Si", "2b", 0, 0.0482, 0.5], ["Te", "4c", 0.1412, 0.7927, 0.861], ["S", "4c", 0.1261, 0.2376, 0.4032]], "relaxed_in": "r²SCAN", "starting_structure": "a calculated one from the Open Quantum Materials Database"}, "values": {"host_band_gap_eV": 1.29, "stable_charges": [0, -1], "transition_levels": [{"charges": "0/-1", "above_valence_band_eV": 0.33, "below_conduction_band_eV": 0.95}]}, "ground_state": {"method": "r²SCAN", "program": "our DFT code", "energy_above_hull_meV_per_atom": 76, "magnetic_order": "none"}, "notes_on_the_results": {"notes": ["Those differ slightly, which adds to the error of any difference between the runs, and can by itself fail a check.", "VASP then ran DD-RSH-CAM on two of the defect's structures and on the perfect cell, with the atoms held. Those are the states that were stable in r²SCAN or might become so, and the hybrid hasn't tested any other charge. The valence-band top is the perfect cell's highest level, moved by r²SCAN's step from its k-point to the true top, and the gap of 1.3 eV is DD-RSH-CAM's by our DFT code. These values leave out spin–orbit coupling, which narrows the ground state's gap by 0.04 eV. DD-RSH-CAM's share of exact exchange falls from 100% at short range to 9% at long range, which is the inverse of the crystal's electronic permittivity, and is half way between at 0.4 Å. In our tests DD-RSH-CAM gives Cu₂O its measured gap, but makes those of CuCl, CuBr and CuI 0.5 to 0.8 eV too wide.", "As the Fermi level rises through the gap, the defect's charge goes from 0 to −1. (0/−1) lies 0.33 eV above the valence-band top and 0.95 eV below the conduction-band bottom. No positive state was found to be stable in the gap.", "Counting from the valence-band top, the study from r²SCAN's energies, in HSE06's gap of 1.0 eV, has (0/−1) shallow, about 0.023 eV from the valence-band top by a hydrogen-like model.", "At a charge of −1, it has 1 Si at 1.69 Å, 2 Cu at 1.92 Å and 1 Hg at 2.45 Å, where Te had 1 Si at 2.53 Å, 2 Cu at 2.60 Å and 1 Hg at 2.79 Å, and lies 0.4 Å off the site, and 2 Cu atoms have moved 1.1 to 1.2 Å towards the defect's site. At a charge of 0, with one unpaired electron and 75% of the atoms' spin on one Cu, it has 1 Si at 1.70 Å, 2 Cu at 1.92 Å and 1 Hg at 2.44 Å, where Te had 1 Si at 2.53 Å, 2 Cu at 2.60 Å and 1 Hg at 2.79 Å, and lies 0.4 Å off the site, and 2 Cu atoms have moved 1.0 to 1.2 Å towards the defect's site.", "At a charge of 0, DD-RSH-CAM leaves a force of 0.8 eV/Å, net of any in the perfect cell, on an atom, so that state might gain up to some tenths of an eV by relaxing."]}, "run_times": {"this_property": ["Our DFT code, r²SCAN DFPT permittivity and Born charges with their ground state (8 atoms, 216 k-points, further k-points of its own for the field's response): 97 s on 16 vCPUs (AMD EPYC).", "Our DFT code, RPA@r²SCAN dielectric matrix at one q-point with its ground state (8 atoms, 4 k-points, 779 empty bands, 150 eV screening cutoff): 18 s on 16 vCPUs (AMD EPYC).", "Our DFT code, DD-RSH-CAM single point (8 atoms, 75 k-points): 81 s on 16 vCPUs (AMD EPYC).", "Our DFT code, DD-RSH-CAM's screened stand-in single point with band energies (8 atoms, 75 k-points, bands at 2 k-points): 2.0 min on 16 vCPUs (AMD EPYC).", "Our DFT code, r²SCAN single point (8 atoms, 48 k-points): 9 s on 4 vCPUs (AMD EPYC).", "Our DFT code, HSE06 single point with band energies (8 atoms, 75 k-points, bands at 2 k-points): 3.2 min on 16 vCPUs (Intel Xeon).", "Our DFT code, r²SCAN single point with band energies (8 atoms, 5×5×5 k-mesh, bands at 4 k-points): 17 s on 4 vCPUs (AMD EPYC).", "Our DFT code, r²SCAN DFPT permittivity and Born charges with their ground state (8 atoms, 50 k-points): 2.5 min on 16 vCPUs (AMD EPYC).", "Our DFT code, r²SCAN DFPT Γ-point phonons with their ground state (8 atoms, 50 k-points): 13 min on 16 vCPUs (Intel Xeon).", "pydefect, finite-size charge corrections, 8 runs: 2 to 3 s each on 4 vCPUs (AMD EPYC), summing to 22 s.", "Its runs, timed or not, include those on the perfect crystal, and the semilocal search for the defect's structures."]}}